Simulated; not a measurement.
{"formula": "CeRhAs", "space_group": "Pnma", "property": "relaxed structure and ground state", "method": {"name": "PBE+D3", "program": "dft", "in_general": "The crystal is relaxed with density functional theory in a plane-wave PAW code, using PBE+D3, with spin. That is PBE, a GGA functional, with the D3(BJ) correction for dispersion forces. DFT starts from a learned potential's guess (PET-MAD or PET-OMat) where that lies near the starting structure, and from the starting structure too where the guess goes far. A few collinear magnetic orders are tried wherever a moment survives, and the relaxation keeps the starting symmetry unless such an order lowers it. All this is at 0 K, for perfectly ordered crystals, without zero-point energy, spin–orbit coupling or a Hubbard U."}, "notes": ["Ce's 4f electrons are in the valence. Functionals often place such levels poorly, and we haven't tested PBE+D3 on them."], "values": {"volume_Å3_per_atom": 19.01, "density_g_per_cm3": 9.26, "formation_energy_eV_per_atom": -1.129, "band_gap_eV": 0.0, "magnetic_order": "none"}, "structure": {"cell": {"a": 7.081, "b": 4.348, "c": 7.409}, "sites": [["Ce", "4c", -0.0073, 0.25, 0.2094], ["Rh", "4c", 0.2188, 0.25, 0.5779], ["As", "4c", 0.2992, 0.25, 0.9093]], "relaxed_in": "PBE+D3", "starting_structure": "a measured one from the Crystallography Open Database", "before_relaxation": {"space_group": "Pnma", "cell": {"a": 7.535, "b": 4.308, "c": 7.365}, "sites": [["Ce", "4c", 0.0018, 0.25, 0.2278], ["Rh", "4c", 0.2212, 0.25, 0.5758], ["As", "4c", 0.2639, 0.25, 0.9125]]}}, "measured": ["Measured at an unlisted temperature: a = 7.535 Å, b = 4.308 Å and c = 7.365 Å (Journal of Alloys and Compounds 313, 5, 2000; COD 1521878). The relaxed volume is 4.6% smaller. In the measured cell, the relaxed fractional coordinates put every atom within 0.27 Å of its measured place. One Ce atom's 2 nearest Ce in the measured crystal lie at a mean of 3.78 Å, and in the relaxed one the same atoms lie at a mean of 3.59 Å. Either the calculation or the measurement may be at fault, since published coordinates are often much less sure than the cell."], "notes_on_the_results": {"notes": ["Relaxed CeRhAs: space group Pnma, 12 atoms in the primitive cell, 19.01 Å³ per atom, 9.26 g/cm³", "Neighbours: Ce has 6 Rh at 2.88 to 3.17 Å, 6 As at 3.02 to 3.14 Å and 4 Ce (2 at 3.59 and 2 at 3.79 Å) [CeAs₆ octahedron, angles 77 to 105°]. Rh has 4 As (2 at 2.51, 1 at 2.52 and 1 at 2.97 Å) and 6 Ce at 2.88 to 3.17 Å. As has 4 Rh (2 at 2.51, 1 at 2.52 and 1 at 2.97 Å) and 6 Ce at 3.02 to 3.14 Å. The shortest Rh–Rh distance is 3.96 Å.", "DFT ends in this structure both from the starting structure and from a learned potential's guess.", "Formation energy: −1.129 eV per atom, from fcc Ce (space group Fm-3m), fcc Rh (space group Fm-3m) and grey As (space group R-3m).", "Magnetism: no moments. No lower state came from starting with parallel or opposed spins.", "Band gap (PBE+D3): none, as the valence and conduction bands overlap, by at least 0.03 eV. The density of states at the Fermi level, averaged over about 0.1 eV, is 0.26 per eV per atom."]}, "run_times": {"this_calculation": ["PBE+D3 single point, 11 runs (12 atoms): from 12 s (160 k-points, light settings) to 5.7 min (144 k-points, spin-polarised, light settings) on 4 vCPUs, summing to 22 min.", "PBE+D3 single point, 2 runs (24 atoms, spin-polarised, light settings): 66 s (80 k-points) and 2.0 min (72 k-points) on 16 vCPUs.", "PBE+D3 relaxation, 2 runs (12 atoms): 13 s (168 k-points, 2 steps) and 78 s (160 k-points, 11 steps) on 16 vCPUs (AMD EPYC).", "PBE+D3 relaxation, 2 runs (12 atoms): 14 s (72 k-points, 2 steps) and 1.9 min (60 k-points, 10 steps) on 4 vCPUs.", "PBE+D3 single point with band energies, 2 runs (12 atoms, 192 k-points): 16 s (bands at 198 k-points) and 34 s (bands at 572 k-points) on 16 vCPUs (AMD EPYC).", "PBE+D3 single point with band energies (12 atoms, 192 k-points, bands at 14 k-points): 37 s on 4 vCPUs (Intel Xeon).", "s-dftd3, D3 dispersion energies at several volumes (12 atoms): 1 s on 4 vCPUs (Intel Xeon).", "Together these used 3.1 vCPU-hours."]}}